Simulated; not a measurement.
{"formula": "Ca2Zn4GeSi3", "space_group": "P-4m2", "property": "optical response and colour of a metal", "method": {"name": "r²SCAN", "program": "dft", "known_error": "In our tests on 21 metals, its reflectance near 633 nm missed the measured one by 4 percentage points in the median, but by 19 to 28 in copper, TiN and AuAl₂, and in an earlier test by 38 in VN."}, "notes": ["The spectrum is that of independent particles, without local fields or spin–orbit coupling. The free electrons' damping isn't calculated, but taken as 0.1 eV. The transitions between bands are smeared by 0.1 eV, and their lifetimes, which would smooth peaks and dips, are left out.", "A reflectance is a flat surface's at normal incidence, and the colour is that of its mirror reflection in daylight. They and ε are means over polarisations. The film is free-standing and has that mean ε, and the sunlight is AM1.5G. The sphere is far smaller than the wavelength, and a value for a range is a mean over photon energy.", "The lowest plasmon is taken as the first energy at which ε₁ rises through zero with an ε₂ under 2, or under 5 if that zero is sharp. The strongest peak of energy loss can lie far higher. Over 8 eV ε₁ often grazes zero, so the plasmon can be many eV wide, and another zero could have counted. Its energy hasn't been tested against measurement."], "values": {"unscreened_plasma_energy_of_free_electrons_eV": 4.82, "least_unscreened_plasma_energy_over_polarisations_eV": 1.68, "polarisation_of_plasmon_and_onset": "across c", "lowest_plasmon_eV": 14.33, "interband_onset_eV": null, "reflectance_percent": {"450 nm": 56, "550 nm": 49, "633 nm": 46, "650 nm": 46}, "permittivity_at_633_nm": {"ε1": 14, "ε2": 17}, "interband_ε2": {"0.5 eV": 36, "0.75 eV": 27, "1 eV": 13, "1.25 eV": 8.7, "1.5 eV": 7.4, "2 eV": 18, "3 eV": 23, "5 eV": 6.8}, "colour_CIELAB": {"L*": 75, "a*": 1, "b*": -7, "C*": 7}, "sunlight_absorbed_by_an_opaque_piece_percent": 45, "daylight_through_a_10_nm_film_percent": 20, "width_of_hyperbolic_range_eV": 0.4, "absorption_of_a_small_sphere_in_water_um2_per_um3": {"400 to 700 nm": 9.6, "700 to 1350 nm": 6.6}, "mean_interband_ε2_from_800_to_2500_nm": 18}, "structure": {"cell": {"a": 4.181, "c": 10.439}, "sites": [["Ca", "2g", 0, 0.5, 0.2468], ["Zn", "1a", 0, 0, 0], ["Zn", "1b", 0.5, 0.5, 0], ["Zn", "2g", 0, 0.5, 0.6378], ["Ge", "1c", 0.5, 0.5, 0.5], ["Si", "1d", 0, 0, 0.5], ["Si", "2g", 0, 0.5, 0.865]], "relaxed_in": "r²SCAN", "starting_structure": "a calculated one from the Alexandria database"}, "ground_state": {"method": "r²SCAN", "program": "dft", "energy_above_hull_meV_per_atom": 55, "magnetic_order": "none"}, "notes_on_the_results": {"notes": ["The free electrons' plasma energy is 4.82 eV (5.8 across c and 1.7 along c). The plasmon is given for light polarised across c, where the crystal conducts best. That polarisation's ε₁ first rises through zero at 1.57 eV, but with an ε₂ of 9.4 that is too damped to count as a plasmon. The lowest zero that is sharp, or has little loss, is the plasmon at 14.33 eV.", "Up to 8 eV, the mean ε₂ of the transitions between bands has a local peak of 27 at 2.7 eV. For light polarised across c, the ε₂ of the transitions between bands is already over 1 at 0.3 eV, the lowest energy that is looked at, so no onset is given. A clear window, in which it stays under 1 just above the plasmon, is looked for only where the plasmon lies under 5 eV.", "At 633 nm, by axis, ε is 5.3 + 14i across c and 31 + 24i along c. Depending on the polarisation, it reflects 42% across c and 54% along c, a contrast of 12 points.", "Between 0.5 and 5 eV, a small sphere of it in water absorbs with its most prominent peak at 1.50 eV, where its cross-section for each volume is 13 μm² per μm³ and ε is −3.0 + 8.8i for the polarisation that absorbs most. By 5 eV that cross-section has risen further, to 64. The sphere's plasmon needs ε₁ near −3.5 and a small ε₂.", "From 0.96 eV to 1.36 eV the crystal is hyperbolic: ε₁ is negative for one polarisation and positive for another, and in both larger in size than ε₂. The loss matters least at 1.05 eV, where ε is −27 + 17i across c and 13 + 8.0i along c. Its lower end is set by the positive ε₁, and just beyond it ε is 11 + 11i along c. Its upper end is set by the negative ε₁, and just beyond it ε is −9.2 + 9.6i across c."]}, "run_times": {"this_property": ["r²SCAN single point with independent-particle optics (10 atoms, 384 k-points, 192-point k-mesh for the optics, 112 bands, k·p interpolation between the k-points): 62 s on 4 vCPUs (AMD EPYC)."]}}